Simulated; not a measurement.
{"subject": "Diffusion of Sn along the coincidence interface of Cu(111) with N-terminated wurtzite AlN(000-1)", "series": ["Solutes and the host's own atoms diffusing along the coincidence interface of Cu(111) with N-terminated wurtzite AlN(000-1), in which the moving element changes", "Diffusion of Sn along interfaces of Cu (fcc), in which the liner or cap changes"], "method": "Plane-wave PAW r²SCAN, at a cutoff of 510 eV, with no spin–orbit coupling, zero-point energy, tunnelling or entropy. The periodic cell has 160 sites and one defect, 9.1 Å from its images. Its size is fixed, as are the atoms at its second interface, 14.5 Å away through the Cu and 10.2 Å on the other side. The perfect crystal's cell has 108 sites, and meshes that are about as dense. A learned potential proposed the defect's forms and the hops between them, some of several atoms at once, from 4.5 Å into the Cu, where heights are negative, to 1.0 Å beyond the interface. The guest wasn't tried on the sites of the AlN or inside that, where it may lie lower. An optimiser of ours then relaxed on r²SCAN's forces the forms that might be lowest, and the forms and saddles of the lowest routes, aiming at 0.03 eV/Å, on 6 k-points and with a Gaussian smearing of 0.25 eV. Those runs had no spin. It passed by those of the host's hops that the potential, corrected by the case's DFT results, put about 0.3 eV or more under their route's top. Hops in which atoms pass from site to site in a ring round the cell were left out. Each relaxed hop was traced from end to end, in steps that move no atom by more than about 1 Å, so a short one may have no points but its ends and its top. No frequencies were calculated. Each energy is a single point on 34 k-points, with a search for lower electronic states, extrapolated from a smearing of 0.15 eV. There the program solves a few k-points and interpolates to the rest, and the search's trials take a coarser mesh. The other methods are such single points on r²SCAN's deciding structures, on 34 k-points, scaled to their own volume of Cu: PBEsol (480 eV, lengths × 0.9964) and RPBE (480 eV, lengths × 1.0269). Lengths, charges and moments are r²SCAN's. A route is a chain of hops that carries Sn on without end, at least partly along the named direction, and its migration barrier is its highest point over that defect's lowest form. A guest and its vacancy or extra atom travel together, within about half the cell's width, so routes on which they part are left out. Each activation energy counts from the lowest state in its own cell, so where the interface binds the mover it can have a higher one than the crystal and still carry more. An activation energy adds the cost of forming that defect from the lowest state of Sn in the same cell, with the host's atoms taken from or given to the perfect crystal.", "known_errors": "In random cases without a gap, a second search, twice as hard and on another potential, changed the easiest direction's value by 0.03 eV on average (2% of the mean value), and by over 0.1 eV in 4 of 32, and the other direction's by 0.02 eV on average (1% of the mean value), and by over 0.1 eV in 3 of 32. In tests, mostly of metals' grain boundaries, a new search in a cell of about twice the area changed the easiest direction's value by 0.15 eV on average (8% of the mean value), and by over 0.1 eV in 7 of 12, and the other direction's by 0.13 eV on average (6% of the mean value), and by over 0.1 eV in 3 of 11. One ordered boundary or interface at 0 K isn't a real one, which is more disordered and has many routes.", "lab_check": "This sort missed its lab check, of activation energies along wires' interfaces. Differences between liners or caps were off by 0.39 eV, or 128% of their measured size. Real liners and caps are often amorphous, and ours are crystals.", "clean_interface": {"method": "r²SCAN", "surface_cells_of_wire_and_partner": [13, 9], "angle_between_their_shortest_lattice_vectors_deg": 13.9, "wire_strain_percent": 0, "partner_principal_strains_percent": [-2.2, -2.2], "wire_thickness_A": 14.5, "partner_thickness_A": 10.3, "wire_atoms_in_a_full_layer": 13, "wire_atoms_added_at_the_interface": -3, "wires_outer_layers": [{"atoms": 10, "spacing_from_the_partners_first_layer_A": 1.85}], "pairs_across_the_interface": {"Cu-Al": {"shortest_A": 2.76, "within_3.04_A": {"pairs_per_nm2": 25.0, "mean_A": 2.9}}, "Cu-N": {"shortest_A": 1.92, "within_2.44_A": {"pairs_per_nm2": 16.7, "mean_A": 2.06}}}, "work_of_parting_one_layer_within_the_wire_J_m2": 3.4, "found_by": "learned potentials' searches over translations and the number of the wire's atoms, with the lowest forms relaxed in r²SCAN. The orientation and termination were chosen, and the interface was kept sharp."}, "doubts": ["Some of these results are doubtful; see the notes after them."], "in_the_perfect_crystal": [{"defect": "Sn on a site", "searched": {"PET-MAD": {"starts": 5, "forms": 1}, "r²SCAN": {"forms": 1}}, "forms": [{"form": "A", "Sn": {"neighbours_A": {"Cu": [2.61, 2.61, 2.61, 2.61, 2.62, 2.62, 2.62, 2.62, 2.62, 2.62, 2.62, 2.62]}, "next_atom_beyond_those_A": 3.59, "Voronoi_volume_A3": 12.7, "from_the_nearest_Cu_site_A": 0.0, "Bader_charge_e": 0.35}, "over_the_lowest_form_eV": {"r²SCAN": 0.0}}], "lowest_form_over_the_lowest_state_of_Sn_here_eV": {"r²SCAN": 0.0, "PBEsol": 0.0, "RPBE": 0.0}}, {"defect": "Sn in place of Cu, with one Cu vacancy", "searched": {"PET-MAD": {"starts": 20, "forms": 6, "paths": 10}, "r²SCAN": {"forms": 2, "paths": 2, "further_tops_looked_at": 1}}, "forms": [{"form": "A", "Sn": {"neighbours_A": {"Cu": [2.56, 2.56, 2.56, 2.56, 2.61, 2.61, 2.68, 2.68, 2.68, 2.68, 2.74]}, "next_atom_beyond_those_A": 3.41, "Voronoi_volume_A3": 14.0, "from_the_nearest_Cu_site_A": 0.2, "Bader_charge_e": 0.36}, "emptiest_Cu_site_before_it_was_emptied": {"neighbours_A": {"Cu": [2.53, 2.53, 2.53, 2.53, 2.53, 2.53, 2.53, 2.53, 2.53, 2.53, 2.53, 2.53]}, "next_atom_beyond_those_A": 3.58, "Voronoi_volume_A3": 11.4}, "nearest_atom_to_that_site_now_A": 2.33, "Sn_to_that_A": 2.33, "over_the_lowest_form_eV": {"r²SCAN": 0.0}}, {"form": "B", "Sn": {"neighbours_A": {"Cu": [2.61, 2.61, 2.61, 2.61, 2.61, 2.62, 2.62, 2.62, 2.63, 2.63, 2.63, 2.63]}, "next_atom_beyond_those_A": 3.57, "Voronoi_volume_A3": 12.7, "from_the_nearest_Cu_site_A": 0.02, "Bader_charge_e": 0.35}, "emptiest_Cu_site_before_it_was_emptied": {"neighbours_A": {"Cu": [2.53, 2.53, 2.53, 2.53, 2.53, 2.53, 2.53, 2.53, 2.53, 2.53, 2.53, 2.53]}, "next_atom_beyond_those_A": 3.58, "Voronoi_volume_A3": 11.4}, "nearest_atom_to_that_site_now_A": 2.43, "Sn_to_that_A": 4.36, "over_the_lowest_form_eV": {"r²SCAN": 0.33}}], "lowest_form_over_the_lowest_state_of_Sn_here_eV": {"r²SCAN": 0.82, "PBEsol": 0.91, "RPBE": 0.72}, "main_hops": [{"hop": 1, "between_forms": ["A", "A"], "atoms_that_move_A": [["Sn", 2.13]], "Sn_at_the_top": {"neighbours_A": {"Cu": [2.45, 2.45, 2.45, 2.45, 2.79, 2.79, 2.79, 2.79]}, "next_atom_beyond_those_A": 3.32, "Voronoi_volume_A3": 15.6, "Bader_charge_e": 0.43}, "top_over_its_two_ends_eV": {"r²SCAN": [0.51, 0.51]}, "top_over_the_lowest_form_eV": {"r²SCAN": 0.51}}, {"hop": 2, "between_forms": ["A", "B"], "atoms_that_move_A": [["Cu", 2.42]], "Cu_at_the_top": {"neighbours_A": {"Cu": [2.33, 2.34, 2.35, 2.35]}, "next_atom_beyond_those_A": 2.73, "Voronoi_volume_A3": 14.5, "Bader_charge_e": 0.07}, "top_over_its_two_ends_eV": {"r²SCAN": [0.86, 0.52]}, "top_over_the_lowest_form_eV": {"r²SCAN": 0.86}}], "lowest_route_in_any_direction": {"hops_in_a_repeat": 7, "repeat_A": 2.53, "highest_hop": 2, "migration_barrier_eV": {"r²SCAN": 0.86, "PBEsol": 0.86, "RPBE": 0.73}}}, {"defect": "Sn as an interstitial, or on a site beside an interstitial Cu atom", "not_calculated": "The learned potential put this defect's forms, and any routes that it found, over 1 eV above another's."}], "at_the_interface": [{"defect": "Sn on a site", "searched": {"PET-MAD": {"starts": 25, "forms": 9}, "r²SCAN": {"forms": 3}}, "forms": [{"form": "A", "Sn": {"height_A": -2.32, "neighbours_A": {"Cu": [2.64, 2.64, 2.64, 2.69, 2.69, 2.69, 2.75, 2.75, 2.75, 3.04, 3.04, 3.05]}, "next_atom_beyond_those_A": 3.68, "Voronoi_volume_A3": 16.2, "from_the_nearest_Cu_site_A": 0.6, "Bader_charge_e": 0.43}, "host_atoms_well_off_their_sites": 3, "over_the_lowest_form_eV": {"r²SCAN": 0.0}}, {"form": "B", "Sn": {"height_A": -1.03, "neighbours_A": {"N": [2.06]}, "next_atom_beyond_those_A": 2.48, "Voronoi_volume_A3": 15.5, "from_the_nearest_Cu_site_A": 0.1, "Bader_charge_e": 0.82}, "over_the_lowest_form_eV": {"r²SCAN": 0.05}}], "lowest_form_over_the_lowest_state_of_Sn_here_eV": {"r²SCAN": 0.0, "PBEsol": 0.0}}, {"defect": "Sn in place of Cu, with one Cu vacancy", "searched": {"PET-MAD": {"starts": 192, "forms": 136, "paths": 210}, "r²SCAN": {"forms": 33, "paths": 27, "further_tops_looked_at": 9}}, "forms": [{"form": "A", "Sn": {"height_A": -1.01, "neighbours_A": {"N": [2.06], "Cu": [2.46, 2.61, 2.66, 2.72, 2.8]}, "next_atom_beyond_those_A": 2.88, "Voronoi_volume_A3": 16.5, "from_the_nearest_Cu_site_A": 0.25, "Bader_charge_e": 0.87}, "emptiest_Cu_site_before_it_was_emptied": {"height_A": -0.8, "neighbours_A": {"N": [2.41, 2.41, 2.41], "Cu": [2.44, 2.44, 2.44, 2.55, 2.55, 2.55], "Al": [2.88, 2.88, 2.88]}, "next_atom_beyond_those_A": 3.63, "Voronoi_volume_A3": 13.0}, "nearest_atom_to_that_site_now_A": 2.21, "Sn_to_that_A": 2.21, "over_the_lowest_form_eV": {"r²SCAN": 0.0}}, {"form": "B", "Sn": {"height_A": -1.35, "neighbours_A": {"N": [2.2]}, "next_atom_beyond_those_A": 2.68, "Voronoi_volume_A3": 17.6, "from_the_nearest_Cu_site_A": 0.77, "Bader_charge_e": 0.75}, "emptiest_Cu_site_before_it_was_emptied": {"height_A": -2.97, "neighbours_A": {"Cu": [2.39, 2.49, 2.5, 2.5, 2.5, 2.5, 2.52, 2.54, 2.55, 2.55, 2.57]}, "next_atom_beyond_those_A": 3.38, "Voronoi_volume_A3": 11.7}, "nearest_atom_to_that_site_now_A": 1.74, "Sn_to_that_A": 1.74, "over_the_lowest_form_eV": {"r²SCAN": 0.07}}, {"form": "C", "Sn": {"height_A": -0.76, "neighbours_A": {"N": [2.19, 2.19]}, "next_atom_beyond_those_A": 2.49, "Voronoi_volume_A3": 15.6, "from_the_nearest_Cu_site_A": 1.25, "Bader_charge_e": 1.1}, "emptiest_Cu_site_before_it_was_emptied": {"height_A": -0.96, "neighbours_A": {"N": [1.92]}, "next_atom_beyond_those_A": 2.39, "Voronoi_volume_A3": 14.1}, "nearest_atom_to_that_site_now_A": 1.45, "Sn_to_that_A": 1.45, "over_the_lowest_form_eV": {"r²SCAN": 0.45}}], "lowest_form_over_the_lowest_state_of_Sn_here_eV": {"RPBE": 0.0}, "main_hops": [{"hop": 1, "between_forms": ["one that isn't listed", "one that isn't listed"], "atoms_that_move_A": [["Sn", 1.51]], "Sn_at_the_top": {"height_A": -0.94, "neighbours_A": {"N": [2.07], "Cu": [2.4]}, "next_atom_beyond_those_A": 2.78, "Voronoi_volume_A3": 16.3, "Bader_charge_e": 0.94}, "top_over_the_lowest_form_eV": {"r²SCAN": 1.29}}, {"hop": 2, "between_forms": ["one that isn't listed", "one that isn't listed"], "atoms_that_move_A": [["Cu", 2.8], ["Cu", 2.15]], "Cu_at_the_top": {"height_A": -0.77, "neighbours_A": {"N": [2.12, 2.49, 2.68], "Cu": [2.4, 2.42, 2.44, 2.65, 2.7], "Al": [2.76, 2.81]}, "next_atom_beyond_those_A": 3.08, "Voronoi_volume_A3": 13.8, "Bader_charge_e": 0.36}, "top_over_the_lowest_form_eV": {"r²SCAN": 1.33}}, {"hop": 3, "between_forms": ["C", "C"], "atoms_that_move_A": [["Cu", 3.2], ["Sn", 1.51]], "Sn_at_the_top": {"height_A": -1.04, "neighbours_A": {"N": [2.05]}, "next_atom_beyond_those_A": 2.48, "Voronoi_volume_A3": 16.0, "Bader_charge_e": 0.85}, "top_over_its_two_ends_eV": {"r²SCAN": [0.9, 0.9]}, "top_over_the_lowest_form_eV": {"r²SCAN": 1.35}}], "lowest_route_along_[-101]": {"hops_in_a_repeat": 13, "repeat_A": {"[-101]": 8.85, "[1-21]": 2.19}, "highest_hop": 3, "migration_barrier_eV": {"r²SCAN": 1.35, "PBEsol": 1.3, "RPBE": 1.45}}, "lowest_route_along_[1-21]": {"hops_in_a_repeat": 13, "repeat_A": {"[-101]": 8.85, "[1-21]": 2.19}, "highest_hop": 3, "migration_barrier_eV": {"r²SCAN": 1.35, "PBEsol": 1.3, "RPBE": 1.45}}}, {"defect": "Sn as an interstitial, or on a site beside an interstitial Cu atom", "searched": {"PET-MAD": {"starts": 209, "forms": 103, "paths": 1042}, "r²SCAN": {"forms": 24, "paths": 24, "further_tops_looked_at": 44}}, "forms": [{"form": "A", "Sn": {"height_A": -1.08, "neighbours_A": {"N": [2.07]}, "next_atom_beyond_those_A": 2.49, "Voronoi_volume_A3": 16.4, "from_the_nearest_Cu_site_A": 0.19, "Bader_charge_e": 0.8}, "Cu_atom_farthest_off_a_site": {"height_A": -0.92, "neighbours_A": {"Cu": [2.36, 2.42, 2.48, 2.49, 2.53, 2.53, 2.54, 2.66], "N": [2.36, 2.38], "Al": [2.68]}, "next_atom_beyond_those_A": 3.05, "Voronoi_volume_A3": 11.8, "from_the_nearest_Cu_site_A": 1.62}, "Sn_to_that_A": 3.94, "host_atoms_well_off_their_sites": 3, "over_the_lowest_form_eV": {"r²SCAN": 0.0}}, {"form": "B", "Sn": {"height_A": -1.08, "neighbours_A": {"N": [2.07], "Cu": [2.47, 2.51, 2.66, 2.81, 2.82]}, "next_atom_beyond_those_A": 3.02, "Voronoi_volume_A3": 16.3, "from_the_nearest_Cu_site_A": 0.58, "Bader_charge_e": 0.78}, "Cu_atom_farthest_off_a_site": {"height_A": -0.96, "neighbours_A": {"N": [2.16, 2.65], "Cu": [2.34, 2.4, 2.43, 2.51, 2.57, 2.62], "Al": [2.65], "Sn": [2.81]}, "next_atom_beyond_those_A": 2.97, "Voronoi_volume_A3": 12.4, "from_the_nearest_Cu_site_A": 1.9}, "Sn_to_that_A": 2.81, "host_atoms_well_off_their_sites": 6, "over_the_lowest_form_eV": {"r²SCAN": 0.34}}, {"form": "C", "Sn": {"height_A": -0.94, "neighbours_A": {"N": [2.18, 2.85], "Cu": [2.54, 2.55, 2.56, 2.6, 2.61, 2.62, 2.64, 2.7], "Al": [2.9]}, "next_atom_beyond_those_A": 3.08, "Voronoi_volume_A3": 13.1, "from_the_nearest_Cu_site_A": 0.11, "Bader_charge_e": 0.79}, "Cu_atom_farthest_off_a_site": {"height_A": -0.99, "neighbours_A": {"N": [2.17, 2.78], "Cu": [2.31, 2.45, 2.48, 2.55, 2.57, 2.59, 2.75], "Sn": [2.6], "Al": [2.72]}, "next_atom_beyond_those_A": 3.16, "Voronoi_volume_A3": 12.2, "from_the_nearest_Cu_site_A": 1.32}, "Sn_to_that_A": 2.6, "host_atoms_well_off_their_sites": 3, "over_the_lowest_form_eV": {"r²SCAN": 0.88}}], "main_hops": [{"hop": 1, "between_forms": ["one that isn't listed", "one that isn't listed"], "atoms_that_move_A": [["Cu", 2.81], ["Sn", 2.46], ["Cu", 1.98]], "Sn_at_the_top": {"height_A": -0.8, "neighbours_A": {"N": [2.36, 2.4, 2.44], "Cu": [2.44, 2.59, 2.65, 2.72], "Al": [2.94, 2.97]}, "next_atom_beyond_those_A": 2.99, "Voronoi_volume_A3": 15.1}, "top_over_the_lowest_form_eV": {"r²SCAN": 1.09}}, {"hop": 2, "between_forms": ["one that isn't listed", "one that isn't listed"], "atoms_that_move_A": [["Cu", 1.97], ["Sn", 1.84], ["Cu", 1.74], ["Cu", 1.67], ["Cu", 1.6], ["Cu", 1.2], ["Cu", 1.02], ["Cu", 0.96], ["Cu", 0.85], ["Cu", 0.82]], "Sn_at_the_top": {"height_A": -1.04, "neighbours_A": {"N": [2.12], "Cu": [2.42, 2.63, 2.63, 2.68, 2.71, 2.73]}, "next_atom_beyond_those_A": 2.91, "Voronoi_volume_A3": 15.0, "Bader_charge_e": 0.77}, "top_over_the_lowest_form_eV": {"r²SCAN": 1.12}}, {"hop": 3, "between_forms": ["one that isn't listed", "one that isn't listed"], "atoms_that_move_A": [["Sn", 1.81], ["Cu", 1.11]], "Sn_at_the_top": {"height_A": -1.02, "neighbours_A": {"N": [2.09], "Cu": [2.42, 2.46, 2.47, 2.63, 2.66]}, "next_atom_beyond_those_A": 2.98, "Voronoi_volume_A3": 14.7, "Bader_charge_e": 0.78}, "top_over_the_lowest_form_eV": {"r²SCAN": 1.13}}, {"hop": 4, "between_forms": ["B", "C"], "atoms_that_move_A": [["Cu", 2.41], ["Sn", 1.92], ["Cu", 0.96], ["Cu", 0.85]], "Sn_at_the_top": {"height_A": -0.97, "neighbours_A": {"N": [2.25, 2.64], "Cu": [2.49, 2.57, 2.59, 2.6, 2.73, 2.74, 2.79, 2.84], "Al": [2.87]}, "next_atom_beyond_those_A": 3.04, "Voronoi_volume_A3": 13.7, "Bader_charge_e": 0.85}, "top_over_its_two_ends_eV": {"r²SCAN": [0.8, 0.25]}, "top_over_the_lowest_form_eV": {"r²SCAN": 1.14}}], "lowest_route_along_[-101]": {"highest_hop": 4, "migration_barrier_eV": {"r²SCAN": 1.14, "PBEsol": 1.18, "RPBE": 1.0}}, "lowest_route_along_[1-21]": {"highest_hop": 4, "migration_barrier_eV": {"r²SCAN": 1.14, "PBEsol": 1.18, "RPBE": 1.0}}}], "result": {"in the perfect crystal": {"carried_in_r²SCAN_by": "Sn in place of Cu, with one Cu vacancy", "activation_energy_eV": {"r²SCAN": 1.68, "PBEsol": 1.78, "RPBE": 1.46}}, "along [-101]": {"carried_in_r²SCAN_by": "Sn as an interstitial, or on a site beside an interstitial Cu atom", "activation_energy_eV": {"r²SCAN": 1.32, "PBEsol": 1.29, "RPBE": 1.4}}, "along [1-21]": {"carried_in_r²SCAN_by": "Sn as an interstitial, or on a site beside an interstitial Cu atom", "activation_energy_eV": {"r²SCAN": 1.32, "PBEsol": 1.29, "RPBE": 1.4}}, "segregation_energy_eV_negative_if_bound": {"r²SCAN": -0.85, "PBEsol": -0.94, "RPBE": -0.85}, "easiest_top_over_the_lowest_state_in_the_perfect_crystal_eV": {"r²SCAN": 0.48, "PBEsol": 0.35, "RPBE": 0.55}, "easiest_direction_less_the_perfect_crystal_eV": {"r²SCAN": -0.35, "PBEsol": -0.48, "RPBE": -0.05}, "agreement": "In r²SCAN and PBEsol the activation energy is lower along the interface. In RPBE the difference is within 0.05 eV of zero. They span 0.43 eV, or 90% of the largest.", "with_the_segregation_energy_counted": {"about": "That difference plus the segregation energy is the change in the activation energy of the flux of Sn, while it's dilute and in equilibrium with the perfect crystal. A strongly bound one soon fills its sites, and then gains less.", "easiest_direction_less_the_perfect_crystal_eV": {"r²SCAN": -1.2, "PBEsol": -1.43, "RPBE": -0.9}, "agreement": "The methods agree on the sign. In r²SCAN, PBEsol and RPBE that flux has a lower activation energy along the interface. They span 0.53 eV, or 37% of the largest."}, "log10_rates": {"about": "The common logarithm of (kT/h) exp(−E/kT), per second, with that activation energy as E. The prefactor is assumed, and entropies and correlation are left out, so it may be off by a few powers of ten.", "at_100_C": {"easiest direction": {"r²SCAN": -4.9, "PBEsol": -4.5, "RPBE": -6.0, "spread": 1.5}, "perfect crystal": {"r²SCAN": -9.8, "PBEsol": -11.2, "RPBE": -6.8, "spread": 4.4}}, "at_400_C": {"easiest direction": {"r²SCAN": 3.3, "PBEsol": 3.5, "RPBE": 2.7, "spread": 0.8}, "perfect crystal": {"r²SCAN": 0.6, "PBEsol": -0.2, "RPBE": 2.2, "spread": 2.4}}}}, "structures": {"of": "Sn as an interstitial, or on a site beside an interstitial Cu atom, at the interface, relaxed in r²SCAN", "cell_A": [[8.849, 2.1896, 0.0], [-6.3207, 6.5687, 0.0], [0.0, 0.0, 24.7168]], "interface_at_z_A": 12.36, "symbols": "N N N N N N N N N Al Al Al Al Al Al Al Al Al Cu Cu Cu Cu Cu Cu Cu Cu Cu Cu Cu Cu Cu N N N N N N N N N Al Al Al Al Al Al Al Al Al N N N N N N N N N Al Al Al Al Al Al Al Al Al N N N N N N N N N Al Al Al Al Al Al Al Al Al Cu Cu Cu Cu Cu Cu Cu Cu Cu Cu Cu Cu Cu Cu Cu Cu Cu Cu Cu Cu Cu Cu Cu Cu Cu Cu Cu Cu Cu Cu Cu Cu Cu Cu Cu Cu Cu Cu Cu Cu Cu Cu Cu Cu Cu Cu Cu Cu Cu Cu Cu Cu Cu Cu Cu Cu Cu Cu Cu Cu Cu Cu Cu Cu Cu Cu Cu Cu Cu Cu Cu Cu Cu Cu Cu Sn", "lowest_form_A": [[-2.94, 5.58, 20.79], [-0.85, 3.39, 20.79], [-0.0, 6.32, 20.79], [1.27, 1.2, 20.8], [2.1, 4.13, 20.8], [2.95, 7.04, 20.79], [4.22, 1.95, 20.8], [5.05, 4.87, 20.79], [7.16, 2.67, 20.79], [-3.35, 7.28, 21.42], [-1.26, 5.09, 21.43], [-0.41, 8.02, 21.44], [0.83, 2.9, 21.42], [1.68, 5.84, 21.44], [2.53, 8.74, 21.44], [3.79, 3.66, 21.42], [-4.21, 4.38, 21.43], [6.73, 4.37, 21.43], [5.06, 5.32, 23.73], [-5.07, 5.36, 23.77], [-0.0, 0.98, 23.82], [-1.25, 3.17, 23.73], [-2.55, 5.35, 23.73], [2.51, 0.97, 23.88], [1.28, 3.16, 23.88], [0.02, 5.35, 23.77], [-1.28, 7.52, 23.82], [3.79, 3.14, 23.88], [2.55, 5.34, 23.82], [1.26, 7.53, 23.75], [6.32, 3.14, 23.77], [-3.32, 7.3, 13.3], [-1.19, 5.12, 13.31], [-0.37, 8.04, 13.24], [0.9, 2.94, 13.37], [1.76, 5.87, 13.26], [8.89, 2.22, 13.31], [3.84, 3.66, 13.32], [-4.15, 4.4, 13.34], [6.78, 4.4, 13.25], [-2.85, 5.63, 13.89], [-0.79, 3.42, 13.89], [0.06, 6.34, 13.88], [1.32, 1.23, 13.89], [2.15, 4.16, 13.89], [2.98, 7.1, 13.89], [4.25, 1.96, 13.88], [5.11, 4.85, 13.88], [7.22, 2.7, 13.88], [-2.9, 5.6, 15.79], [-0.81, 3.41, 15.79], [0.05, 6.34, 15.78], [1.3, 1.22, 15.8], [2.14, 4.15, 15.8], [2.99, 7.07, 15.78], [4.25, 1.95, 15.79], [5.09, 4.88, 15.78], [7.19, 2.69, 15.78], [-3.34, 7.3, 16.4], [-1.22, 5.12, 16.38], [-0.39, 8.04, 16.39], [0.88, 2.93, 16.39], [1.72, 5.85, 16.39], [2.56, 8.77, 16.39], [3.82, 3.66, 16.39], [4.67, 6.58, 16.38], [6.77, 4.39, 16.39], [-3.35, 7.3, 18.3], [-1.24, 5.11, 18.28], [-0.4, 8.03, 18.29], [0.86, 2.92, 18.29], [1.71, 5.84, 18.29], [2.54, 8.76, 18.29], [3.81, 3.65, 18.29], [4.66, 6.57, 18.28], [6.76, 4.38, 18.29], [-2.92, 5.59, 18.89], [-0.83, 3.4, 18.89], [0.02, 6.32, 18.89], [1.28, 1.21, 18.89], [2.12, 4.14, 18.89], [2.97, 7.06, 18.89], [4.23, 1.95, 18.9], [5.07, 4.87, 18.89], [7.18, 2.68, 18.89], [6.29, 4.59, 1.11], [-3.84, 4.58, 1.11], [-5.11, 6.77, 1.17], [-0.05, 2.41, 1.16], [-1.3, 4.6, 1.11], [-2.57, 6.77, 1.16], [2.49, 2.4, 1.2], [1.23, 4.61, 1.18], [-0.03, 6.78, 1.15], [5.03, 2.39, 1.18], [3.76, 4.59, 1.16], [2.48, 6.78, 1.15], [7.54, 2.39, 1.15], [-1.35, 1.65, 3.19], [-2.61, 3.84, 3.17], [-3.87, 6.02, 3.19], [1.18, 1.64, 3.22], [-0.08, 3.84, 3.2], [-1.33, 6.02, 3.19], [3.72, 1.64, 3.22], [2.45, 3.84, 3.22], [1.19, 6.03, 3.21], [6.25, 1.64, 3.21], [4.98, 3.84, 3.2], [3.72, 6.03, 3.19], [2.45, 8.22, 3.2], [-2.64, 5.27, 5.24], [2.41, 0.89, 5.26], [1.15, 3.09, 5.26], [-0.11, 5.28, 5.26], [-1.38, 7.46, 5.26], [3.68, 3.08, 5.26], [2.42, 5.28, 5.26], [1.15, 7.47, 5.26], [6.2, 3.09, 5.25], [4.94, 5.28, 5.24], [-5.17, 5.28, 5.24], [-0.13, 0.9, 5.26], [-1.38, 3.09, 5.25], [-1.41, 4.54, 7.3], [-2.68, 6.73, 7.3], [2.37, 2.33, 7.32], [1.12, 4.52, 7.32], [-0.15, 6.72, 7.31], [4.91, 2.33, 7.32], [3.65, 4.49, 7.29], [2.36, 6.71, 7.29], [7.43, 2.34, 7.31], [6.18, 4.52, 7.3], [-3.95, 4.52, 7.29], [-5.23, 6.72, 7.29], [-0.15, 2.34, 7.32], [-0.2, 3.76, 9.4], [-1.49, 6.01, 9.36], [3.63, 1.65, 9.4], [2.31, 3.75, 9.4], [0.98, 5.94, 9.39], [6.15, 1.59, 9.39], [4.92, 3.8, 9.39], [3.5, 5.88, 9.28], [2.34, 8.09, 9.37], [-1.39, 1.53, 9.4], [-2.65, 3.77, 9.3], [-3.98, 6.03, 9.28], [1.09, 1.57, 9.41], [0.98, 2.98, 11.43], [-0.57, 5.12, 11.42], [-1.42, 7.48, 11.44], [3.63, 3.25, 11.41], [2.21, 5.31, 11.39], [1.0, 7.36, 11.45], [-1.68, 2.91, 11.38], [-0.05, 0.6, 11.42], [6.14, 2.98, 11.44], [2.49, 0.76, 11.39], [-4.09, 4.48, 11.28]], "top_of_the_easiest_route_A": [[-2.94, 5.58, 20.79], [-0.85, 3.39, 20.79], [-0.0, 6.32, 20.79], [1.27, 1.2, 20.8], [2.1, 4.13, 20.8], [2.95, 7.04, 20.79], [4.22, 1.95, 20.8], [5.05, 4.87, 20.79], [7.16, 2.67, 20.79], [-3.35, 7.28, 21.42], [-1.26, 5.09, 21.43], [-0.41, 8.02, 21.44], [0.83, 2.9, 21.42], [1.68, 5.84, 21.44], [2.53, 8.74, 21.44], [3.79, 3.66, 21.42], [-4.21, 4.38, 21.43], [6.73, 4.37, 21.43], [5.06, 5.32, 23.73], [-5.07, 5.36, 23.77], [-0.0, 0.98, 23.82], [-1.25, 3.17, 23.73], [-2.55, 5.35, 23.73], [2.51, 0.97, 23.88], [1.28, 3.16, 23.88], [0.02, 5.35, 23.77], [-1.28, 7.52, 23.82], [3.79, 3.14, 23.88], [2.55, 5.34, 23.82], [1.26, 7.53, 23.75], [6.32, 3.14, 23.77], [-3.4, 7.23, 13.32], [-1.28, 5.01, 13.28], [-0.42, 7.92, 13.28], [0.77, 2.8, 13.27], [1.7, 5.7, 13.26], [8.83, 2.1, 13.3], [3.78, 3.54, 13.36], [-4.22, 4.3, 13.27], [6.71, 4.27, 13.33], [-2.95, 5.52, 13.84], [-0.91, 3.33, 13.89], [0.01, 6.22, 13.82], [1.27, 1.11, 13.96], [2.1, 4.01, 13.89], [2.94, 6.95, 13.88], [4.22, 1.85, 13.89], [5.03, 4.77, 13.89], [7.13, 2.58, 13.92], [-2.96, 5.53, 15.77], [-0.86, 3.33, 15.79], [0.0, 6.25, 15.75], [1.25, 1.15, 15.82], [2.08, 4.05, 15.78], [2.94, 6.98, 15.78], [4.21, 1.87, 15.8], [5.04, 4.8, 15.79], [7.15, 2.6, 15.8], [-3.37, 7.23, 16.4], [-1.27, 5.05, 16.37], [-0.43, 7.94, 16.39], [0.82, 2.86, 16.41], [1.67, 5.76, 16.38], [2.51, 8.68, 16.41], [3.78, 3.58, 16.39], [4.63, 6.51, 16.38], [6.72, 4.31, 16.39], [-3.38, 7.26, 18.3], [-1.27, 5.07, 18.27], [-0.43, 7.98, 18.29], [0.83, 2.88, 18.3], [1.68, 5.8, 18.28], [2.52, 8.71, 18.3], [3.78, 3.61, 18.29], [4.63, 6.53, 18.28], [6.73, 4.34, 18.29], [-2.95, 5.56, 18.89], [-0.86, 3.37, 18.89], [-0.0, 6.28, 18.89], [1.26, 1.17, 18.9], [2.1, 4.1, 18.9], [2.94, 7.01, 18.9], [4.21, 1.91, 18.9], [5.05, 4.83, 18.89], [7.16, 2.64, 18.89], [6.34, 4.67, 1.1], [-3.79, 4.67, 1.11], [-5.06, 6.86, 1.18], [0.0, 2.49, 1.16], [-1.26, 4.68, 1.11], [-2.52, 6.86, 1.17], [2.54, 2.48, 1.2], [1.28, 4.69, 1.17], [0.02, 6.87, 1.15], [5.08, 2.48, 1.17], [3.81, 4.68, 1.16], [2.53, 6.87, 1.15], [7.59, 2.48, 1.15], [-1.26, 1.81, 3.18], [-2.51, 4.0, 3.16], [-3.78, 6.18, 3.2], [1.27, 1.81, 3.21], [0.01, 4.0, 3.19], [-1.24, 6.18, 3.2], [3.82, 1.81, 3.22], [2.55, 4.01, 3.21], [1.28, 6.19, 3.21], [6.34, 1.81, 3.21], [5.08, 4.01, 3.18], [3.81, 6.2, 3.19], [2.54, 8.38, 3.21], [-2.51, 5.52, 5.25], [2.55, 1.14, 5.25], [1.29, 3.33, 5.25], [0.02, 5.51, 5.27], [-1.24, 7.7, 5.27], [3.83, 3.33, 5.24], [2.55, 5.51, 5.26], [1.28, 7.7, 5.27], [6.35, 3.33, 5.24], [5.08, 5.52, 5.24], [-5.04, 5.52, 5.25], [0.02, 1.14, 5.24], [-1.24, 3.33, 5.24], [-1.25, 4.84, 7.3], [-2.51, 7.04, 7.3], [2.6, 2.68, 7.28], [1.29, 4.85, 7.34], [0.03, 7.03, 7.34], [5.11, 2.66, 7.31], [3.82, 4.84, 7.32], [2.54, 7.01, 7.32], [7.63, 2.65, 7.28], [6.34, 4.85, 7.27], [-3.78, 4.84, 7.3], [-5.03, 7.02, 7.29], [0.05, 2.65, 7.28], [-0.02, 4.16, 9.34], [-1.25, 6.38, 9.37], [3.9, 2.0, 9.39], [2.53, 4.19, 9.43], [1.23, 6.36, 9.48], [6.39, 2.02, 9.38], [5.07, 4.21, 9.39], [3.79, 6.36, 9.38], [2.58, 8.52, 9.33], [-1.26, 1.99, 9.25], [-2.5, 4.15, 9.35], [-3.72, 6.31, 9.36], [1.46, 1.97, 9.27], [0.98, 4.16, 11.49], [-0.98, 7.85, 11.4], [3.82, 3.52, 11.41], [2.57, 5.85, 11.44], [1.41, 8.07, 11.46], [-3.75, 3.74, 11.4], [1.32, -0.78, 11.42], [6.43, 3.83, 11.4], [4.92, -1.52, 11.36], [2.89, 1.06, 11.4], [0.17, 1.72, 11.38]]}, "notes_on_the_results": {"doubts": ["For Sn as an interstitial, or on a site beside an interstitial Cu atom, at the interface: in this narrow cell it can travel through its periodic image, by a closed row of displaced atoms or by leaving a part of itself behind, which is no lone defect's route. Such forms, and the hops whose proposed paths do so, were set aside. "]}, "run_times": ["search for forms and paths on the learned potential PET-MAD, 34 runs (107 to 161 atoms): 2 to 6,841 s each on 8 vCPUs (AMD EPYC, AMD EPYC 9755, Intel Xeon).", "search for forms and paths on the learned potential PET-MAD, 4 runs (159 to 161 atoms): 50 to 6,756 s each on 16 vCPUs (AMD EPYC, AMD EPYC 9755).", "force constants on the learned potential PET-MAD, from which DFT's optimiser starts, 37 runs (159 to 161 atoms): 45 to 315 s each on 8 vCPUs (AMD EPYC, AMD EPYC 9755, Intel Xeon).", "r²SCAN relaxations of forms, paths and saddles in the DFT code, 49 runs (159 to 161 atoms): 11 to 192 s each on one H100.", "r²SCAN single point, with a search for lower electronic states, in the DFT code, 17 runs (108 to 161 atoms): 38 to 52 s each on one H100.", "PBEsol stresses of the perfect crystal, for its lattice, in the DFT code (1 atoms): 4 s on 16 vCPUs (AMD EPYC).", "PBEsol single point, with a search for lower electronic states, in the DFT code, 12 runs (107 to 161 atoms): 24 to 37 s each on one H100.", "RPBE stresses of the perfect crystal, for its lattice, in the DFT code (1 atoms): 5 s on 16 vCPUs (AMD EPYC).", "RPBE single point, with a search for lower electronic states, in the DFT code, 12 runs (107 to 161 atoms): 24 to 34 s each on one H100.", "r²SCAN relaxations of forms, paths and saddles in the DFT code, 6 runs (107 to 159 atoms): 200 to 4,372 s each on 8 vCPUs (AMD EPYC, AMD EPYC 9755).", "r²SCAN single point, with a search for lower electronic states, in the DFT code (160 atoms): 44 s on one H200.", "PBEsol single point, with a search for lower electronic states, in the DFT code (160 atoms): 29 s on one H200.", "RPBE single point, with a search for lower electronic states, in the DFT code (160 atoms): 29 s on one H200.", "r²SCAN single point, with a search for lower electronic states, in the DFT code, 4 runs (107 atoms): 656 to 791 s each on 16 vCPUs (AMD EPYC, Intel Xeon, Intel Xeon 6975P-C)."]}